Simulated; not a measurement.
{"formula": "KAsP2O8", "space_group": "P-3", "property": "electric field gradients and quadrupole couplings", "method": {"name": "r²SCAN", "program": "dft", "known_error": "In our tests on 74 crystals, 83 quadrupole couplings of various elements lay typically 10% from the measured ones, and within 25% four times in five, though small ones can be far off."}, "notes": ["The gradients are for atoms at rest. Vzz is the tensor's principal value of largest size. A coupling is the size of eQVzz/h, for the isotope's tabulated quadrupole moment Q (Stone, IAEA, INDC(NDS)-0833, 2021). A site's number counts its element's sites in the structure's order.", "The remaining notes are on the crystal's structure and ground state.", "The gap in r²SCAN is typically 20 to 30% too narrow, by our tests."], "structure": {"cell": {"a": 4.624, "c": 8.46}, "sites": [["K", "1a", 0, 0, 0], ["As", "1b", 0, 0, 0.5], ["P", "2d", "1/3", "2/3", 0.3054], ["O", "2d", "1/3", "2/3", 0.1308], ["O", "6g", 0.0402, 0.3335, 0.3725]], "relaxed_in": "r²SCAN", "starting_structure": "a calculated one from the Open Quantum Materials Database"}, "values": {"sites": {"K": {"Vzz_1e21_V_per_m2": 2.52, "asymmetry": 0.0, "isotope": "39K", "quadrupole_coupling_size_MHz": 3.67, "highest_NQR_line_MHz": 1.84}, "As": {"Vzz_1e21_V_per_m2": 0.32, "asymmetry": 0.0, "Vzz_axis": "along c", "isotope": "75As", "quadrupole_coupling_size_MHz": 2.44, "highest_NQR_line_MHz": 1.22}, "P": {"Vzz_1e21_V_per_m2": -5.86, "asymmetry": 0.0}, "O1": {"Vzz_1e21_V_per_m2": 7.35, "asymmetry": 0.0, "isotope": "17O", "quadrupole_coupling_size_MHz": 4.55, "highest_NQR_line_MHz": 1.36}, "O2": {"Vzz_1e21_V_per_m2": 14.6, "asymmetry": 0.45, "isotope": "17O", "quadrupole_coupling_size_MHz": 9.02, "highest_NQR_line_MHz": 2.61}}}, "ground_state": {"method": "r²SCAN", "program": "dft", "energy_above_hull_meV_per_atom": 0, "magnetic_order": "none"}, "notes_on_the_results": {"notes": ["By Löwdin's projections, As's p orbital along the axis of Vzz holds 0.64 electrons, and the two across it 0.64 each on average. These counts move charge from anions to cations, so they compare only between sites with like neighbours, and to about 0.03 electron. In our tests an imbalance of under 0.2 electron followed the gradient poorly."]}, "run_times": {"this_property": ["r²SCAN single point with electric field gradients (12 atoms, 288 k-points): 16 s on 4 vCPUs (Intel Xeon).", "r²SCAN single point (12 atoms, 288 k-points): 20 s on 4 vCPUs (Intel Xeon).", "Together these used 2.4 vCPU-minutes."]}}